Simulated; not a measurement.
{"formula": "Sb3As", "space_group": "Pmm2", "property": "relaxed structure and formation energy", "method": {"name": "r²SCAN+rVV10", "program": "dft"}, "notes": ["A learned potential took the relaxation's first steps, and DFT finished it. No distortion of lower symmetry was looked for, except any that an order of spins or orbitals brings, so the crystal may be unstable against one.", "The values with spin–orbit coupling rest on a further run, with no atom moved. All the others leave it out.", "The hull is built from a list of measured and predicted phases of these elements, in the same method. Most of those were relaxed by a learned potential and then loosely by DFT, which in a few left the potential's cell as it was.", "The states at the Fermi level are averaged over about 0.1 eV.", "A label such as Sb1 counts that element's sites, in the structure's order.", "The formation energy is relative to rhombohedral Sb and grey As.", "Our list of phases has no other structure of this formula, so none was compared."], "structure": {"cell": {"a": 4.139, "b": 6.025, "c": 4.54}, "sites": [["Sb", "1a", 0, 0, 0], ["Sb", "1b", 0, 0.5, 0.1038], ["Sb", "1c", 0.5, 0, 0.5686], ["As", "1d", 0.5, 0.5, 0.4913]], "relaxed_in": "r²SCAN+rVV10", "before_relaxation": {"source": "a calculated one from the Alexandria database", "space_group": "Pmm2", "cell": {"a": 4.205, "b": 6.097, "c": 4.565}, "sites": [["Sb", "1a", 0, 0, 0], ["Sb", "1b", 0, 0.5, 0.0993], ["Sb", "1c", 0.5, 0, 0.5671], ["As", "1d", 0.5, 0.5, 0.4891]]}}, "values": {"formation_energy_eV_per_atom": 0.03, "energy_above_hull_meV_per_atom": 35, "cohesive_energy_eV_per_atom": 2.83, "band_gap_eV": 0.0, "states_at_fermi_level_per_eV_per_atom": 0.09, "unenhanced_sommerfeld_coefficient_mJ_per_K2_per_mol_of_atoms": 0.2, "density_g_per_cm3": 6.46, "volume_Å3_per_atom": 28.3, "magnetic_order": "none", "formation_energy_with_spin_orbit_eV_per_atom": 0.031, "band_gap_with_spin_orbit_eV": 0.0, "states_at_fermi_level_with_spin_orbit_per_eV_per_atom": 0.09, "dimensions_of_bonding": 3, "is_polar": true, "nearest_neighbours_Å": {"Sb–As": 2.72, "Sb–Sb": 2.85}, "neighbours": {"Sb1": "6 Sb (2 at 2.85, 2 at 3.05 and 2 at 3.31 Å) [octahedron, uneven bonds, angles 77 to 96°]", "Sb2": "4 As (2 at 2.72 and 2 at 3.47 Å, the nearest two 99° apart) and 2 Sb at 3.05 Å", "Sb3": "4 Sb (2 at 2.85 and 2 at 3.31 Å) and 2 As at 3.03 Å", "As": "6 Sb (2 at 2.72, 2 at 3.03 and 2 at 3.47 Å)"}, "lowest_mixture_of_other_formulas": [{"formula": "SbAs", "space_group": "R3m", "share_of_atoms": 0.5, "formation_energy_eV_per_atom": -0.011, "structure_is_from": "the Materials Project"}, {"formula": "Sb", "share_of_atoms": 0.5}], "energy_above_that_mixture_meV_per_atom": 35}, "notes_on_the_results": {"notes": ["Through its 4 As, Sb2 shares edges with 4 Sb, and corners with 12 Sb (Sb–As–Sb 85 to 167°). Through its 2 As, Sb3 shares corners with 10 Sb (Sb–As–Sb 85 to 167°).", "The relaxed crystal is itself among the listed phases, one from Alexandria.", "No moments survive from a start with parallel spins.", "It has no gap, as the valence and conduction bands overlap, by at least 0.55 eV.", "With spin–orbit coupling it has no gap, as the valence and conduction bands overlap by at least 0.59 eV. Without it there is none, as they overlap by at least 0.55 eV. The two overlaps come from different k-points, so a change in them needn't all be the coupling's."], "on_the_method": {"known_error": "On compounds with a large volume per atom in our tests, it missed measured formation enthalpies by 0.06 eV per atom and volumes by 1.7% on average. Its competing phases and elements may have used any of our builds. Put on one zero, their energies agreed within 0.13 meV per atom in nine of ten, but about one magnetic run in fifty ended in another state."}}, "run_times": {"relaxation_and_ground_state": ["The learned potential PET-MAD, first guess at the structure, which DFT may not use (4 atoms): 13 s on 4 vCPUs (AMD EPYC).", "r²SCAN+rVV10 single point, 3 runs (4 atoms): from 8 s (280 k-points, light settings) to 11 s (280 k-points, spin-polarised, light settings) on 4 vCPUs (AMD EPYC), summing to 28 s.", "r²SCAN+rVV10 relaxation (4 atoms, 336 k-points, 9 steps): 18 s on 4 vCPUs (AMD EPYC).", "r²SCAN+rVV10 relaxation (4 atoms, 1,848 k-points, 9 steps): 27 s on 16 vCPUs (AMD EPYC).", "r²SCAN+rVV10 single point with band energies, 2 runs (4 atoms, 420 k-points): 9 s (bands at 320 k-points) and 14 s (bands at 1,020 k-points) on 16 vCPUs (AMD EPYC).", "r²SCAN+rVV10 single point with band energies, 2 runs (4 atoms, 420 k-points): 10 s (bands at 25 k-points) and 15 s (bands at 64 k-points) on 4 vCPUs (AMD EPYC).", "r²SCAN+rVV10 single point with density of states (4 atoms, 1,372 k-points): 9 s on 16 vCPUs (AMD EPYC).", "r²SCAN+rVV10+SOC single point with density of states (4 atoms, 1,372 k-points): 66 s on 16 vCPUs (Intel Xeon).", "r²SCAN+rVV10+SOC single point with band energies (4 atoms, 1,372 k-points, bands at 15 k-points): 24 s on 16 vCPUs (AMD EPYC).", "Together these used 45 vCPU-minutes."]}}